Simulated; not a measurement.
{"formula": "La2Pd4Sn3Si", "space_group": "P-4m2", "property": "relaxed structure and formation energy", "method": {"name": "r²SCAN", "program": "dft", "known_error": "On alloys and other crystals with few anions or none in our tests, it missed measured formation enthalpies by 0.05 eV per atom and volumes by 1.5% on average. Its competing phases and elements may have used any of our builds. Put on one zero, their energies agreed within 0.13 meV per atom in nine of ten, but about one magnetic run in fifty ended in another state."}, "notes": ["A learned potential took the relaxation's first steps, and DFT finished it. No distortion of lower symmetry was looked for, except any that an order of spins or orbitals brings, so the crystal may be unstable against one.", "The values with spin–orbit coupling rest on a further run, with no atom moved. All the others leave it out.", "The hull is built from a list of measured and predicted phases of these elements, in the same method. Most of those were relaxed by a learned potential and then loosely by DFT, which in a few left the potential's cell as it was.", "In our tests the cohesive energies of 22 transition metals missed by 0.4 eV per atom on average, and a compound carries its elements' errors in proportion.", "The states at the Fermi level are averaged over about 0.1 eV.", "A label such as Pd1 counts that element's sites, in the structure's order.", "Our list of phases has no other structure of this formula, so none was compared.", "r²SCAN puts grey tin, the reference for Sn, about 0.1 eV per atom too far below white tin, the metal (against the real difference in Mehl et al., arXiv:2010.07168). So a metal's formation energy can be about 0.1 eV too high for each Sn atom, as our fit to measured intermetallics also finds, with a wide scatter. That changes its energy above the hull only where elemental Sn is a competing phase."], "values": {"formation_energy_eV_per_atom": -0.836, "energy_above_hull_meV_per_atom": 50, "cohesive_energy_eV_per_atom": 4.71, "band_gap_eV": 0.0, "states_at_fermi_level_per_eV_per_atom": 0.54, "unenhanced_sommerfeld_coefficient_mJ_per_K2_per_mol_of_atoms": 1.28, "density_g_per_cm3": 8.31, "volume_Å3_per_atom": 21.74, "magnetic_order": "none", "formation_energy_with_spin_orbit_eV_per_atom": -0.833, "band_gap_with_spin_orbit_eV": 0.0, "states_at_fermi_level_with_spin_orbit_per_eV_per_atom": 0.54, "dimensions_of_bonding": 3, "is_polar": false, "nearest_neighbours_Å": {"Pd–Si": 2.58, "Pd–Sn": 2.58, "La–Sn": 3.42}, "neighbours": {"La": "6 Sn (2 at 3.42 and 4 at 3.48 Å), 2 Si at 3.42 Å and 8 Pd (4 at 3.49 and 4 at 3.52 Å) [1 more Sn at 4.06 Å]", "Pd1 and Pd2": "4 Sn at 2.66 Å, 4 Pd at 3.22 Å and 4 La at 3.52 Å", "Pd3": "3 Sn (2 at 2.58 and 1 at 2.65 Å), 2 Si at 2.58 Å and 4 La at 3.49 Å", "Sn1": "4 Pd at 2.58 Å, 4 Si at 3.22 Å and 4 La at 3.42 Å", "Sn2": "5 Pd (1 at 2.65 and 4 at 2.66 Å) and 4 La at 3.48 Å [1 more La at 4.06 Å]", "Si": "4 Pd at 2.58 Å, 4 Sn at 3.22 Å and 4 La at 3.42 Å"}, "lowest_mixture_of_other_formulas": [{"formula": "LaPd2Sn2", "space_group": "P4/nmm", "share_of_atoms": 0.75, "formation_energy_eV_per_atom": -0.861, "structure_is_by_analogy": true}, {"formula": "LaPd2Si2", "space_group": "I4/mmm", "share_of_atoms": 0.25, "formation_energy_eV_per_atom": -0.958, "structure_is_from": "the Materials Project"}], "energy_above_that_mixture_meV_per_atom": 50}, "structure": {"cell": {"a": 4.559, "c": 10.462}, "sites": [["La", "2g", 0, 0.5, 0.2565], ["Pd", "1a", 0, 0, 0], ["Pd", "1b", 0.5, 0.5, 0], ["Pd", "2g", 0, 0.5, 0.6155], ["Sn", "1c", 0.5, 0.5, 0.5], ["Sn", "2g", 0, 0.5, 0.8684], ["Si", "1d", 0, 0, 0.5]], "relaxed_in": "r²SCAN", "before_relaxation": {"source": "a calculated one from the Alexandria database", "space_group": "P-4m2", "cell": {"a": 4.58, "c": 10.518}, "sites": [["La", "2g", 0, 0.5, 0.2564], ["Pd", "1a", 0, 0, 0], ["Pd", "1b", 0.5, 0.5, 0], ["Pd", "2g", 0, 0.5, 0.6164], ["Sn", "1c", 0.5, 0.5, 0.5], ["Sn", "2g", 0, 0.5, 0.868], ["Si", "1d", 0, 0, 0.5]]}}, "notes_on_the_results": {"notes": ["The formation energy is relative to double hcp La, fcc Pd (ferromagnetic in r²SCAN, unlike the real metal; the moments lower that metal by about 10 meV per Pd atom), grey Sn and diamond Si.", "No lower state came from starting with parallel or opposed spins."]}, "run_times": {"relaxation_and_ground_state": ["The learned potential PET-MAD, first guess at the structure, which DFT may not use (10 atoms): 10 s on 4 vCPUs (AMD EPYC).", "r²SCAN single point, 9 runs: from 15 s (10 atoms, 144 k-points, light settings) to 67 s (20 atoms, 72 k-points, spin-polarised, light settings) on 4 vCPUs (Intel Xeon), summing to 5.3 min.", "r²SCAN single point, 2 runs (20 atoms, 72 k-points, spin-polarised, light settings): 29 to 32 s each on 16 vCPUs (Intel Xeon).", "r²SCAN relaxation, 2 runs (10 atoms, 4 steps): 7 s (192 k-points) and 10 s (384 k-points) on 16 vCPUs.", "r²SCAN single point with band energies (10 atoms, 196 k-points, bands at 121 k-points): 24 s on 16 vCPUs (Intel Xeon).", "r²SCAN single point with density of states (10 atoms, 147 k-points, 1,176-point k-mesh for the density of states): 18 s on 16 vCPUs (Intel Xeon).", "r²SCAN+SOC single point with density of states (10 atoms, 147 k-points, 1,176-point k-mesh for the density of states): 28 s on 16 vCPUs (AMD EPYC).", "Together these used 61 vCPU-minutes."]}}